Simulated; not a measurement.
{"compound": "Ni(C10H20N3S2)2", "formula": "C20H40N6NiS4", "g_per_mol": 551.5, "ligands_with_charges_guessed_from_their_bond_lengths": {"C10H20N3S2": "CCN(CC)C(=S)N=C([S-])N(CC)CC, bound by 2 S"}, "crystal": "The start is a measured structure (at 100 K, Ramasamy et al., 2010, doi:10.1021/cm102140t; COD 4000914). As it's used here, it's in P-1 and is made of molecules, with 2 C20H40N6NiS4 in a primitive cell.", "method": "Plane-wave PAW DFT in VASP 6.6.1, at 520 eV, without spin–orbit coupling. rev-vdW-DF2 relaxed the crystal, with its cell and in its starting symmetry unless a mode at Γ proved clearly unstable, and the free molecule. r²SCAN-D4, r²SCAN+rVV10 and, in all but the dearest crystals, PBE0-D4 are single points on those structures. The compound is taken to stay this crystal and to evaporate whole: melting, other crystal forms, the loss of a ligand and decomposition weren't calculated, so a value doesn't show that it can be sublimed. Each molecule is in a cube that keeps it over 9 Å from its images, with a dipole correction. The crystal's k-mesh is 2×2×2 for its energies, in a primitive cell of 9.5×11.4×13.8 Å, and repeats over at least 10.5 Å for its relaxation. PBE0's exact exchange is cut off at 7 Å in both phases. No larger or smaller molecule was tried in the vapour. Every method shares rev-vdW-DF2's harmonic vibrations. The crystal has no thermal expansion or disorder, which overstates the entropy of sublimation and the pressure. The gas is ideal, with one conformer and any mirror image. Above its melting point the real pressure is the liquid's, which is lower. The vibrations come from finite differences, of 0.007 Å in the gas and 0.015 Å in the crystal, in a cell of 284 atoms at one k-point, with Phonopy and no dipole–dipole correction. Imaginary modes count as real, and none as under 8 cm⁻¹. By our own approximation, each group that can turn has a weak further spring, so that its entropy tends to a free rotor's and doesn't grow without limit.", "known_errors": ["In a check against measurements, rev-vdW-DF2 met our marks for enthalpies and temperatures, but missed our mark for changes between like compounds. They're mostly halides, carbonyls, cyclopentadienyls and β-diketonates, with no amide or alkoxide. Some vibrations, single points and gases' shapes were redone after its first scores.", "On 69 measured crystals the enthalpy's mean error was 13% in rev-vdW-DF2, 13% in r²SCAN-D4, 19% in r²SCAN+rVV10 and 11% in PBE0-D4, with biases of +8%, +3%, +17% and +3%. Part of that is the measurements', as two of one compound differ by 13% on average, in the 39 that have several. In rev-vdW-DF2 the change between 92 like pairs was off by 14 kJ/mol (81% of its mean size), with the right sign in 40 of the 53 changes of 10 kJ/mol or more.", "On 29, the kelvins at which a measured pressure is reached were off by 8%, 12%, 8% and 12%, in that order of methods, and the pressures by a mean 1.0, 1.6, 1.0 and 1.7 powers of ten. For the 16 metal-organics, hypothetical packings included, log10 of the calculated pressure over the measured one averaged +1.2, +1.9, +0.1 and +2.4, and 9 M(acac)3's entropies of sublimation were 12 to 20% too high, which r²SCAN+rVV10's high enthalpies offset.", "Hypothetical packings were off by 24% in 25 enthalpies and 15% in 6 temperatures, in rev-vdW-DF2. The worst temperature, ZrBr4's, was off by -44%.", "A second DFT program, our DFT code, repeated 44 early crystals' static energies on the same structures. It differed by a mean 1.5% in r²SCAN+rVV10, but was always lower in rev-vdW-DF2: by 4 to 7% for compounds with carbon, and by up to 18% for halides.", "In small crystals, 680 eV (six tested) or finer grids (five) moved the static energies by 0.6% at most. Another 3 Å on the least vacuum and the mesh's least repeat (eleven) moved them by up to 0.3%, or 2% in SbI3. A larger cell for the vibrations moved six crystals' entropies by up to 1.6%, and their lowest optical modes by up to 7%, but in 39 whose first cell had forces of over 0.04 eV/Å it moved the entropy by up to 6%, and in 17 of those a low mode by 10 to 58%. ", "For a random 30 early molecules of over 35 atoms, a longer search of the gas's shapes, from another seed, gained at most 0.6 kJ/mol (0.3% of the static energy). "], "spin": {"net_unpaired_electrons": "0", "about": "The lowest that was found in r²SCAN, for the molecule in its starting shape. It's held in both phases, with the crystal's molecules parallel.", "others_in_kJ_per_mol_above_it": {"2": 123}}, "sublimation": [{"change": "Ni(C10H20N3S2)2, crystal → Ni(C10H20N3S2)2, gas", "static_energy_kJ_per_mol": {"rev-vdW-DF2": 221.2, "r²SCAN-D4": 200.6, "r²SCAN+rVV10": 224.4, "PBE0-D4": 195.3, "range": "29.1 kJ/mol, 14% of their mean size"}, "enthalpy_at_298_K_kJ_per_mol": {"rev-vdW-DF2": 218.2, "r²SCAN-D4": 197.6, "r²SCAN+rVV10": 221.3, "PBE0-D4": 192.3, "range": "29.0 kJ/mol, 14% of their mean size"}, "entropy_at_298_K_and_1_bar_J_per_mol_K": 312, "zero_point_change_kJ_per_mol": -3.7}], "vapour_pressure_over_the_crystal": {"°C": [25, 275, 325, 375], "log10_Pa": {"r²SCAN-D4": [-13.3, 2.3, 3.9, 5.2], "r²SCAN+rVV10": [-17.5, 0.1, 1.8, 3.3], "PBE0-D4": [-12.4, 2.8, 4.3, 5.6]}, "K_at_which_it_is_133_Pa_(1_Torr)": {"rev-vdW-DF2": 599, "r²SCAN-D4": 542, "r²SCAN+rVV10": 608, "PBE0-D4": 527, "range": "81 K, 14% of their mean size"}}, "parts_of_the_first_static_energy_kJ_per_mol": {"parting_the_rigid_molecules_in_rev-vdW-DF2": 229.4, "their_relaxing_in_the_gas_in_rev-vdW-DF2": -8.2, "the_D4_term_of_r²SCAN-D4": 119.9, "the_D4_term_of_PBE0-D4": 198.9}, "in_rev-vdW-DF2": {"mean_bonds_Å": {"measured": {"Ni–S": 2.164}, "relaxed_crystal": {"Ni–S": 2.162}, "gas": {"Ni–S": 2.158}}, "crystal": {"density_g_per_cm3": 1.345, "short_contacts_between_molecules_Å": {"H···H": 2.0, "S···H": 2.81, "C···H": 2.71, "Ni···C": 3.84}, "lowest_optical_modes_at_Γ_cm-1": "24 30 34 37 39 43 45 46 53 54 57 59", "space_group": "P-1", "hall_symbol": "-P 1", "cell_Å_and_degrees": [9.451, 11.373, 13.776, 89.825, 89.759, 66.906], "fractional_sites": "Ni 0.5000 0.0000 0.5000; Ni 0.0000 0.5000 0.0000; S 0.3364 0.9116 0.4914; S 0.3548 0.1758 0.4290; S 0.8203 0.4284 0.9784; S 0.8813 0.6324 0.1136; N 0.1989 0.0529 0.3270; N 0.1381 0.8851 0.3687; N 0.1815 0.2464 0.2718; N 0.7072 0.4934 0.1657; N 0.6712 0.3282 0.0933; N 0.6754 0.6715 0.2529; C 0.2209 0.9569 0.3885; C 0.2389 0.1520 0.3392; C 0.0521 0.8868 0.1969; C 0.0619 0.7703 0.5008; C 0.0738 0.4626 0.3439; C 0.1912 0.1570 0.1067; C 0.0080 0.9318 0.3011; C 0.1667 0.7618 0.4143; C 0.1981 0.3688 0.2788; C 0.0894 0.2328 0.1901; C 0.7307 0.4194 0.0877; C 0.7467 0.5929 0.1778; C 0.6638 0.2452 0.2593; C 0.5812 0.2567 0.9440; C 0.6134 0.9046 0.2334; C 0.6214 0.5590 0.3945; C 0.5717 0.3262 0.1750; C 0.7035 0.2249 0.0227; C 0.7129 0.7792 0.2833; C 0.5553 0.6512 0.3099; H 0.1315 0.9275 0.1677; H 0.1072 0.7817 0.1920; H 0.9485 0.9178 0.1509; H 0.0828 0.8272 0.5593; H 0.0850 0.6738 0.5291; H 0.9395 0.8146 0.4808; H 0.0792 0.5575 0.3406; H 0.0895 0.4296 0.4199; H 0.9585 0.4734 0.3197; H 0.2634 0.2055 0.0785; H 0.1193 0.1495 0.0462; H 0.2659 0.0603 0.1312; H 0.9207 0.8988 0.3296; H 0.9585 0.0366 0.3044; H 0.2879 0.7191 0.4369; H 0.1507 0.7002 0.3571; H 0.1895 0.4076 0.2046; H 0.3133 0.3519 0.3070; H 0.0166 0.3300 0.1656; H 0.0141 0.1861 0.2161; H 0.7288 0.1459 0.2359; H 0.5877 0.2428 0.3194; H 0.7459 0.2841 0.2865; H 0.4656 0.2813 0.9755; H 0.6053 0.1745 0.8951; H 0.5792 0.3388 0.9007; H 0.6353 0.8991 0.1546; H 0.6385 0.9839 0.2638; H 0.4903 0.9274 0.2463; H 0.6988 0.4646 0.3675; H 0.5275 0.5472 0.4357; H 0.6847 0.5957 0.4449; H 0.4894 0.2877 0.1470; H 0.5057 0.4252 0.1981; H 0.7102 0.1392 0.0637; H 0.8175 0.2047 0.9906; H 0.8357 0.7547 0.2682; H 0.6958 0.7889 0.3627; H 0.4887 0.6158 0.2615; H 0.4784 0.7457 0.3374"}, "gas": {"Ni(C10H20N3S2)2": {"search": "The learned potential OrbMol-v2 relaxed 40 shaken starts, with any groups turned, and no other isomer tried. DFT relaxed the shape that it has in the crystal's start, and the potential's lowest. They ended within 0.3 kJ/mol.", "ligand_atoms_at_bonding_distance": "Ni has 4 S", "dipole_D": 0.01, "symmetry_within_0.3_Å": {"symmetry_number": 1}, "lowest_modes_cm-1": "3i 8 14 30 35 41 43 48 52 71 75 76", "structure_Å": "Ni 0.000 0.000 0.000; S -1.198 -1.175 1.351; S 0.232 1.680 1.340; S -0.232 -1.680 -1.340; S 1.198 1.175 -1.351; N -2.065 1.054 2.768; N 2.065 -1.054 -2.768; N -2.872 -0.985 3.379; N -1.389 3.227 2.736; N 1.389 -3.227 -2.736; N 2.872 0.985 -3.379; C -2.058 -0.262 2.549; C -1.180 1.941 2.316; C 1.180 -1.941 -2.316; C 2.058 0.262 -2.549; C -4.947 0.192 4.089; C -2.099 -3.269 4.009; C 0.622 4.634 3.169; C -3.780 3.868 2.944; C -0.622 -4.634 -3.169; C 3.780 -3.868 -2.944; C 4.947 -0.192 -4.089; C 2.099 3.269 -4.009; C -3.573 -0.342 4.493; C -3.097 -2.420 3.220; C -0.587 4.359 2.276; C -2.474 3.544 3.668; C 0.587 -4.359 -2.276; C 2.474 -3.544 -3.668; C 3.573 0.342 -4.493; C 3.097 2.420 -3.220; H -4.839 0.955 3.306; H -5.590 -0.614 3.703; H -5.454 0.645 4.956; H -1.076 -3.084 3.653; H -2.324 -4.339 3.881; H -2.143 -3.037 5.085; H 1.170 5.517 2.806; H 1.306 3.774 3.162; H 0.314 4.828 4.209; H -3.661 4.731 2.272; H -4.574 4.108 3.669; H -4.101 3.005 2.344; H -1.170 -5.517 -2.806; H -1.306 -3.774 -3.162; H -0.314 -4.828 -4.209; H 3.661 -4.731 -2.272; H 4.574 -4.108 -3.669; H 4.101 -3.005 -2.344; H 4.839 -0.955 -3.306; H 5.590 0.614 -3.703; H 5.454 -0.645 -4.956; H 1.076 3.084 -3.653; H 2.324 4.339 -3.881; H 2.143 3.037 -5.085; H -3.673 -1.097 5.291; H -2.944 0.470 4.878; H -3.045 -2.666 2.149; H -4.126 -2.626 3.558; H -1.253 5.238 2.251; H -0.260 4.154 1.246; H -2.144 4.403 4.275; H -2.614 2.687 4.339; H 1.253 -5.238 -2.251; H 0.260 -4.154 -1.246; H 2.144 -4.403 -4.275; H 2.614 -2.687 -4.339; H 2.944 -0.470 -4.878; H 3.673 1.097 -5.291; H 3.045 2.666 -2.149; H 4.126 2.626 -3.558"}}}, "doubts": ["Some of these results are doubtful; see the notes after them."], "notes_on_the_results": {"doubts": ["Free Ni(C10H20N3S2)2 has 3 modes under 15 cm⁻¹ in size. Unless it's only a group's turning, such a mode swings too far in the harmonic model, and each may overstate the pressure two to four times."]}, "run_times": ["r²SCAN single point on a molecule, to choose its spin, in VASP, 2 runs (71 atoms): 197 to 306 s each on 32 vCPUs (AMD EPYC).", "rev-vdW-DF2 relaxation of a crystal and its cell in VASP (142 atoms): 1,648 s on 16 vCPUs (AMD EPYC).", "rev-vdW-DF2 force constants of a crystal by finite differences in VASP, 44 runs (284 atoms): 3,075 to 6,534 s each on 32 vCPUs (AMD EPYC, Intel Xeon).", "phonons and free energies from the force constants, in Phonopy, 2 runs (142 atoms): 5 to 6 s each on 4 vCPUs (AMD EPYC).", "single points on a crystal, up to r²SCAN+rVV10, in VASP (142 atoms): 2,311 s on 16 vCPUs (AMD EPYC).", "single points on a crystal, up to PBE0, in VASP (142 atoms): 11,811 s on 32 vCPUs (Intel Xeon).", "rev-vdW-DF2 single point on a molecule in its crystal's shape, in VASP, 2 runs (71 atoms): 223 to 226 s each on 32 vCPUs (AMD EPYC).", "a search of a molecule's shapes, with the learned potential OrbMol-v2 (71 atoms): 256 s on 8 vCPUs (AMD EPYC).", "rev-vdW-DF2 relaxation of a molecule in VASP, 2 runs (71 atoms): 1,481 to 2,610 s each on 32 vCPUs (AMD EPYC, Intel Xeon).", "rev-vdW-DF2 force constants of a molecule by finite differences in VASP, 8 runs (71 atoms): 1,711 to 4,771 s each on 32 vCPUs (AMD EPYC, Intel Xeon).", "single points on a molecule, up to r²SCAN+rVV10, in VASP (71 atoms): 960 s on 32 vCPUs (AMD EPYC).", "single points on a molecule, up to PBE0, in VASP (71 atoms): 956 s on 32 vCPUs (AMD EPYC)."]}